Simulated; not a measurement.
{"step": "AlBrCl2* → AlCl2* + Br*", "face": "Al₃Sc(111)", "about": "Part of a network of reactions for the thermal atomic layer deposition of Al3Sc on itself. The slab was cut from the crystal at rev-vdW-DF2's lattice (a = 4.094 Å), and is 7.3 Å thick, with its lowest 50% of atoms held and Al and Sc outermost. In rev-vdW-DF2 it had the lowest surface energy of 9 endings of 5 low-index faces that aren't polar, each in its smallest cell, at chemical potentials midway between those of the film's equilibria with its two neighbouring solids. In rev-vdW-DF2's tests of this slab with Cl, CO and an adatom, a finer k-mesh than the energies' moved an energy of adsorption by up to 0.03 eV (2.3%), a wider cell (where the site was the same) by 0.04 eV (2.8%), and more held layers by 0.11 eV (7.6%), where the percentages are of those energies' mean size.", "method": "Plane-wave PAW DFT in our DFT code. rev-vdW-DF2 made the structures and vibrations, from starts that learned potentials proposed, and r²SCAN+rVV10, optB88-vdW and RPBE are single points on those structures. optB88-vdW is close kin to rev-vdW-DF2, so their agreement shows little, and RPBE has no dispersion, so it binds large fragments too weakly. A star marks what is adsorbed. Each fragment is alone in its cell on a clean face, where a film that grows is crowded and rough. Energies are electronic, with no zero-point energy unless they say so. The slab is Al48Sc16, with its lowest 32 atoms held, in a cell of 1.16 nm² by 25 Å, with a dipole correction. Its k-mesh is 2×2 shifted for structures and 3×3 shifted for energies, which are extrapolated from a Gaussian smearing of 0.2 eV. Each energy had a search for lower electronic states. rev-vdW-DF2's also tested for a magnet, and the other methods have spin only where it found one. Wavenumbers are with the slab held still, so by the reduced mass the stretch of a bond to one of its atoms is too low, by up to about half where that atom is much the lighter. Reactants and products are each at their lowest found, and apart, from runs that aren't among those timed here. Free molecules and solids were relaxed in rev-vdW-DF2 too, in cells and meshes of their own, and each method has one cutoff for them and the slab. Atoms count as bonded within 1.22 times the sum of their covalent radii plus 0.1 Å, and hollows of different stacking aren't told apart.", "search": "The learned potential PET-MAD began 18 scans and 40 guesses with the bonds half made, and refined the lowest, which it also tried at 24 other places. Another learned potential climbed from 32 copies of the lowest tops. DFT tried 4 of the lowest paths, and a lower one may exist. Moves between sites and conformers are taken to be faster than the step. One calculator jumped between all these structures, which is the likely cause of any warning on its trajectory's energy.", "known_errors": ["Against 15 barriers of small molecules on Ru, Rh, Ir and NiAl, derived from measurements (three are those of functionals that match molecular beams, one of them RPBE), the mean absolute error was 0.41 eV (46% of the mean size) in rev-vdW-DF2, 0.50 (55%) in r²SCAN+rVV10, 0.35 (39%) in optB88-vdW and 0.16 (18%) in RPBE. On average rev-vdW-DF2 put the 7 from the gas 0.56 eV (77%) too low, the 5 splittings on the surface 0.29 eV (31%) too low and the 3 recombinations 0.28 eV (22%) too high. In rev-vdW-DF2, 29 differences between them of over 0.2 eV (0.87 on average) were 58% off, and 86% had the right sign. So rev-vdW-DF2 missed our pass mark (0.2 eV and 25%, with differences under 50% off and 85% right in sign). RPBE met it. Trends between faces are barely tested. No measured case had a halogen, a precursor or a large ligand, or was on Mo or a silicide.", "In all 26 whole reactions that were checked against tabulated enthalpies (of metal halides, carbonyls and RuO₄), all four methods put the way from the gaseous precursor to the film too far uphill, by a mean 1.6 to 1.9 eV a molecule (47% to 57% of the mean size). Their spread doesn't show this error, and how it's shared among the steps is unknown.", "A random 162 steps were searched again on PET-MAD alone, about three times as hard and from another seed. In rev-vdW-DF2 its top was over 0.1 eV lower (about 14% of a typical barrier) in 24, and that much higher in 11. Only 10 of the lower ones were converged saddles that lead to the products, and those were at most 0.5 eV lower.", "As a test of the program alone, VASP made r²SCAN+rVV10 single points on the same structures for 1099 steps of smaller fragments without spin. Its barriers differed from our DFT code's by a mean 0.004 eV (0.6% of their mean size), and by at most 0.03."], "outcome": "The top is a saddle that was converged on DFT's forces, with a negative curvature along its mode. DFT relaxations from its two sides gave the structures before and after it. Those could stop at 0.05 eV/Å, so either may be a shelf and no true minimum.", "top_above_the_reactants_eV": {"rev-vdW-DF2": 0.09, "r²SCAN+rVV10": 0.12, "optB88-vdW": 0.1, "RPBE": 0.12, "range": "0.03 eV, 28% of their mean size (0.03 eV without RPBE)"}, "top_above_the_free_molecule_eV": {"rev-vdW-DF2": -1.87, "r²SCAN+rVV10": -1.89, "optB88-vdW": -1.89, "RPBE": -0.91, "range": "0.98 eV, 60% of their mean size (0.02 eV without RPBE)", "signs": "agree"}, "reaction_energy_eV": {"rev-vdW-DF2": -0.2, "r²SCAN+rVV10": -0.22, "optB88-vdW": -0.18, "RPBE": -0.22, "range": "0.04 eV, 20% of their mean size (0.04 eV without RPBE)", "signs": "agree"}, "rates": {"about": "By transition-state theory, at kT/h over the highest in free energy of the top and the two sides, with no tunnelling, diffusion or count of equivalent paths. Where two fragments meet, a constant is per site, and is to be multiplied by both coverages. The adsorbate's atoms vibrate harmonically on a rigid slab, with imaginary modes and those under 50 cm⁻¹ raised to that, which understates the entropy of what is loosely bound.", "°C": [200, 300, 400], "forward": {"rev-vdW-DF2_zero_point_change_to_the_top_eV": -0.01, "rev-vdW-DF2_prefactor_over_the_top_at_300_°C_per_s": "3.7e+12", "log10_rate_constant_per_s": {"rev-vdW-DF2": [11.7, 11.8, 12.0], "r²SCAN+rVV10": [11.3, 11.6, 11.7], "optB88-vdW": [11.6, 11.7, 11.9], "RPBE": [11.3, 11.6, 11.7], "range": [0.4, 0.2, 0.3], "range_without_RPBE": [0.4, 0.2, 0.3]}}, "backward": {"rev-vdW-DF2_zero_point_change_to_the_top_eV": -0.01, "rev-vdW-DF2_prefactor_over_the_top_at_300_°C_per_s": "2.8e+12", "log10_rate_constant_per_s": {"rev-vdW-DF2": [9.4, 9.9, 10.3], "r²SCAN+rVV10": [8.8, 9.5, 9.9], "optB88-vdW": [9.5, 10.0, 10.4], "RPBE": [8.9, 9.5, 9.9], "range": [0.7, 0.5, 0.5], "range_without_RPBE": [0.7, 0.5, 0.5]}}, "from_the_gas": {"about": "Of an ideal gas that is trapped at every collision, and then either leaves or takes this step, on 15 sites a nm².", "collisions_per_site_and_s_at_10_Pa": [6100.0, 5500.0, 5100.0], "log10_chance_per_collision": {"rev-vdW-DF2": [0.0, 0.0, 0.0], "r²SCAN+rVV10": [0.0, 0.0, 0.0], "optB88-vdW": [0.0, 0.0, 0.0], "RPBE": [0.0, 0.0, 0.0], "range": [0.0, 0.0, 0.0], "range_without_RPBE": [0.0, 0.0, 0.0]}}}, "in_rev-vdW-DF2": {"apart": {"AlBrCl2*": "Al to 2 Al and 1 Sc; Br to 1 Al and 1 Sc; Cl to 1 Sc", "AlCl2*": "Al to 2 Al and 1 Sc; Cl to 1 Sc", "Br*": "Br to 2 Al and 1 Sc"}, "along_the_path": {"before": {"eV_against_the_top_on_the_structures_mesh": -0.1, "parting_Al1–Br2_Å": 2.57, "bonded": "Al to 2 Al and 1 Sc; Br to 1 Al and 1 Sc; Cl to 1 Sc"}, "top": {"eV_against_the_top_on_the_structures_mesh": 0.0, "parting_Al1–Br2_Å": 3.35, "bonded": "Al to 1 Al and 1 Sc; Br to 2 Al and 1 Sc; Cl to 1 Sc"}, "after": {"eV_against_the_top_on_the_structures_mesh": -0.25, "parting_Al1–Br2_Å": 4.57, "bonded": "Al to 2 Al and 1 Sc; Br to 2 Al and 1 Sc; Cl to 1 Sc"}}, "at_the_top": {"bonds_to_the_slab_Å": {"Al1–Al(s)": [2.56], "Al1–Sc(s)": [2.94], "Br2–Sc(s)": [2.7], "Br2–Al(s)": [2.81, 2.96], "Cl4–Sc(s)": [2.73]}, "own_bonds_Å": {"Al1–Cl3": 2.11, "Al1–Cl4": 2.21}, "bader_charge_e": -1.29, "bader_charges_e": {"Al1": 1.05, "Br2": -0.71, "Cl3": -0.8, "Cl4": -0.83}, "work_function_eV": {"clean": 4.43, "with_it": 4.93}, "d_band_centre_of_the_bonded_atoms_when_clean_eV": 1.95, "largest_move_of_a_slab_atom_Å": 0.16, "wavenumbers_cm-1": "45i 23 49 52 66 73 83 134 141 196 398 524", "structure_Å": "Al1 0.00 0.00 2.17; Br2 3.24 -0.85 2.12; Cl3 0.34 1.15 3.90; Cl4 -1.13 -1.83 2.65; Sc(s) -1.11 -1.56 -0.07; Al(s) 0.38 1.02 -0.15; Sc(s) 4.66 -1.53 -0.07; Al(s) 1.73 -1.63 -0.13; Al(s) 3.27 1.09 -0.12"}}, "notes": ["No barrier was sought between the gas and its adsorbed state."], "run_times": ["a search for a fragment's poses with the learned potential PET-MAD (68 atoms): 334 s on 16 vCPUs (AMD EPYC).", "a search for a step's saddles with the learned potential PET-MAD (68 atoms): 295 s on 16 vCPUs (AMD EPYC).", "rev-vdW-DF2 search for a saddle and its ends in our DFT code, with the learned potential PET-MAD choosing the steps, 2 runs (68 atoms): 161 to 322 s each on 16 vCPUs (AMD EPYC).", "rev-vdW-DF2 relaxation of a slab in our DFT code (64 atoms): 17 s on 16 vCPUs (AMD EPYC).", "rev-vdW-DF2 single point on a slab in our DFT code, with a search for lower electronic states, 3 runs (64 to 68 atoms): 14 to 118 s each on 16 vCPUs (AMD EPYC).", "r²SCAN+rVV10 single point on a slab in our DFT code, with a search for lower electronic states, 2 runs (64 to 68 atoms): 59 to 69 s each on 16 vCPUs (AMD EPYC).", "optB88-vdW single point on a slab in our DFT code, with a search for lower electronic states, 2 runs (64 to 68 atoms): 23 to 26 s each on 16 vCPUs (AMD EPYC).", "RPBE single point on a slab in our DFT code, with a search for lower electronic states, 2 runs (64 to 68 atoms): 12 to 16 s each on 16 vCPUs (AMD EPYC).", "searches for saddles and their ends with a learned potential, and not DFT (68 atoms): 17 s on one shared H100.", "rev-vdW-DF2 force constants of an adsorbate by finite differences in our DFT code (68 atoms): 276 s on 16 vCPUs (AMD EPYC)."]}